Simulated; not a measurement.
{"material": "amorphous Si₆₁Ca₃₉ oxynitride with 45% N", "family": "silicate glasses and oxynitrides", "design": {"base": "Si", "second": "Ca", "second_percent": 39, "third": null, "third_percent": 0, "fourth": null, "fourth_percent": 0, "nitrogen": 45}, "nominal_atomic_percent": {"Ca": 16.85, "N": 25.56, "O": 31.23, "Si": 26.36}, "method": "One cell of this glass, which learned potentials quenched from the melt and DFT then relaxed. One cell's values scatter about the glass's. Springs kept the hot anions from pairing. So fast a quench leaves more disorder than a real glass has, and the composition may really crystallise or unmix. VASP then calculated the cells in r²SCAN+rVV10 at one k-point, without spin. A learned potential proposes how the ions follow a strain or a field, and directions in which it slides are pinned. That can leave one cell's modulus a fifth too high. The moduli are Voigt's averages, an upper bound. Neighbours are counted within 1.32 times the cation's usual distance to its three nearest anions, and their means are over the cations. The mean bond length averages each kind of bond's median. The formation energy is from the elements' crystals and molecules, with no correction. The electrons' responses are plain r²SCAN's. The spectrum is of independent electrons on a finer mesh, with the empty bands raised by HSE06's shift. Tauc's line is fitted where α is 30,000 to 200,000 per cm, and no gap is given where it ends well below the cells' lowest transitions. The index is at 633 nm, from ε∞ in a finite field, with that spectrum's dispersion.", "check_against_measurements": {"summary": "Against measurements on dense films and bulk glasses of oxides and oxynitrides, this method's mean error, and its root-mean-square error in a change, were: density 1% low and 5% (45 cases); Young's modulus 18% low and 21% (29 cases); index 1% high and 3% (34 cases); dielectric constant κ 3% low and 37% (76 cases); Tauc gap 13% low and 23% (31 cases, and 1 with no value). Over amorphous materials of all sorts, they were 1% high and 2% for 50 bond lengths, and 1% high and 13% for 53 coordination numbers. No formation energy or thermal conductivity was compared.", "properties": {"density": {"bar": "met", "least_change_taken_as_resolved": "12%"}, "Young's modulus": {"bar": "missed, with an error in a change of 21% (23% among films), against a bar of 11% and 64% for predicting no change", "least_change_taken_as_resolved": "26%"}, "refractive index": {"bar": "missed, with an error in a change of 4.1% among films, against a bar of 3.5% and 19% for predicting no change", "least_change_taken_as_resolved": "7%"}, "dielectric constant κ": {"bar": "missed, with an error in a change of 37% (45% among films), against a bar of 15% and 90% for predicting no change", "least_change_taken_as_resolved": "45%"}, "Tauc gap": {"bar": "missed, with an error in a change of 23%, against a bar of 9% and 39% for predicting no change", "least_change_taken_as_resolved": "26%"}, "mean bond length": {"bar": "missed, with an error in a change of 2.7% among films, against a bar of 2% and 22% for predicting no change", "least_change_taken_as_resolved": "4%"}, "mean coordination number": {"bar": "missed, with an error in a change of 13% (15% among films), against a bar of 10% and 69% for predicting no change", "least_change_taken_as_resolved": "17%"}}}, "atoms_in_the_cell": {"Ca": 17, "N": 26, "O": 32, "Si": 27}, "density_g_per_cm3": 2.811, "youngs_modulus_gpa": 98.753, "mean_coordination": 4.636, "mean_bond_length_angstrom": 2.043, "formation_energy_ev_per_atom": -2.294, "bulk_modulus_gpa": 73.086, "shear_modulus_gpa": 38.733, "failures": [], "structure_from_the_learned_potential": {"cubic_cell_side_angstrom": 11.109, "positions_angstrom": {"Ca": [[8.282, 6.973, 7.482], [6.817, 10.61, 6.791], [0.371, 8.112, 8.869], [6.432, 9.757, 0.861], [8.81, 6.786, 0.19], [6.735, 6.753, 2.977], [10.129, 3.957, 2.701], [9.776, 8.587, 3.33], [1.91, 6.855, 5.647], [10.275, 9.579, 6.277], [9.258, 2.902, 5.959], [1.464, 1.156, 7.439], [6.021, 4.816, 6.232], [1.05, 0.945, 2.705], [2.375, 5.387, 9.617], [4.253, 10.889, 9.173], [4.813, 1.507, 3.68]], "N": [[5.797, 9.788, 4.689], [10.491, 8.368, 1.04], [1.128, 3.388, 1.904], [4.587, 7.12, 9.631], [9.315, 0.113, 1.093], [2.954, 5.291, 3.037], [1.569, 10.111, 0.999], [2.625, 2.719, 4.161], [9.535, 1.737, 3.552], [3.093, 0.839, 0.718], [3.493, 5.046, 5.687], [4.201, 9.447, 0.111], [9.363, 1.962, 9.821], [8.182, 8.951, 10.721], [1.838, 7.825, 10.541], [7.147, 2.802, 9.625], [0.268, 4.537, 10.499], [3.889, 6.647, 0.784], [10.824, 5.045, 5.275], [8.364, 2.757, 1.315], [3.951, 10.308, 2.825], [4.233, 7.389, 3.584], [8.522, 10.461, 4.847], [10.194, 10.371, 9.96], [2.587, 3.297, 10.568], [0.485, 1.524, 0.114]], "O": [[7.545, 8.939, 2.728], [9.076, 6.093, 3.348], [10.993, 10.445, 3.919], [7.588, 0.018, 9.188], [1.207, 8.879, 6.879], [7.122, 0.452, 2.722], [10.577, 0.86, 5.973], [1.312, 3.494, 6.638], [4.909, 2.094, 10.491], [1.782, 7.673, 2.179], [3.123, 10.765, 7.136], [3.033, 9.083, 5.083], [5.693, 9.261, 8.28], [6.069, 6.77, 7.374], [3.961, 3.032, 1.877], [5.123, 3.549, 8.076], [10.202, 4.258, 7.916], [5.723, 2.552, 5.609], [5.349, 4.672, 10.458], [3.585, 8.02, 7.343], [8.767, 4.623, 10.38], [1.08, 5.978, 7.598], [3.373, 2.331, 6.689], [5.677, 5.154, 4.042], [5.453, 0.985, 7.796], [8.814, 9.141, 7.913], [1.933, 0.071, 9.397], [8.105, 1.644, 7.243], [9.833, 6.522, 9.202], [8.217, 5.286, 5.819], [9.639, 7.526, 5.511], [6.61, 6.598, 0.676]], "Si": [[8.549, 1.302, 2.181], [4.977, 2.241, 6.992], [2.728, 3.493, 5.662], [0.289, 4.775, 6.849], [2.777, 9.317, 6.677], [5.273, 6.208, 10.978], [3.17, 6.797, 2.291], [10.132, 0.82, 10.767], [8.605, 9.85, 9.347], [10.157, 4.928, 9.479], [8.0, 1.585, 8.814], [1.057, 3.264, 0.182], [9.44, 5.983, 4.964], [5.584, 3.308, 9.631], [3.329, 10.332, 1.293], [3.534, 7.961, 10.751], [1.687, 0.334, 10.945], [8.382, 3.061, 10.785], [5.069, 7.801, 8.112], [7.207, 10.158, 3.824], [4.33, 9.169, 4.027], [2.575, 3.646, 2.729], [3.635, 2.4, 0.37], [1.084, 8.455, 0.864], [9.876, 0.386, 4.537], [4.161, 5.632, 4.218], [9.582, 9.627, 0.379]]}}, "structure_relaxed_by_dft": {"cubic_cell_side_angstrom": 11.1, "positions_angstrom": {"Ca": [[8.271, 6.987, 7.475], [6.815, 10.597, 6.782], [0.373, 8.078, 8.846], [6.414, 9.714, 0.875], [8.796, 6.782, 0.202], [6.752, 6.726, 2.998], [10.111, 3.956, 2.684], [9.806, 8.571, 3.339], [1.849, 6.862, 5.618], [10.27, 9.6, 6.292], [9.255, 2.885, 5.942], [1.463, 1.143, 7.417], [6.021, 4.805, 6.237], [1.036, 0.946, 2.677], [2.385, 5.38, 9.606], [4.255, 10.868, 9.162], [4.797, 1.493, 3.694]], "N": [[5.81, 9.758, 4.683], [10.476, 8.362, 1.042], [1.124, 3.381, 1.898], [4.582, 7.111, 9.624], [9.306, 0.12, 1.087], [2.946, 5.286, 3.038], [1.57, 10.105, 0.996], [2.615, 2.72, 4.167], [9.535, 1.736, 3.536], [3.086, 0.846, 0.73], [3.474, 5.051, 5.699], [4.192, 9.441, 0.105], [9.345, 1.961, 9.812], [8.166, 8.938, 10.706], [1.828, 7.822, 10.529], [7.144, 2.832, 9.583], [0.278, 4.538, 10.476], [3.869, 6.64, 0.78], [10.824, 5.026, 5.272], [8.354, 2.755, 1.309], [3.98, 10.292, 2.811], [4.222, 7.38, 3.583], [8.531, 10.451, 4.838], [10.175, 10.36, 9.951], [2.603, 3.303, 10.573], [0.484, 1.527, 0.112]], "O": [[7.568, 8.918, 2.726], [9.096, 6.097, 3.348], [10.999, 10.441, 3.906], [7.564, 0.026, 9.189], [1.209, 8.878, 6.863], [7.119, 0.44, 2.722], [10.574, 0.867, 5.96], [1.31, 3.484, 6.658], [4.925, 2.088, 10.502], [1.771, 7.667, 2.173], [3.139, 10.757, 7.123], [3.035, 9.079, 5.067], [5.692, 9.251, 8.268], [6.065, 6.757, 7.367], [3.958, 3.027, 1.893], [5.09, 3.545, 8.073], [10.182, 4.255, 7.91], [5.714, 2.54, 5.608], [5.352, 4.669, 10.466], [3.582, 8.012, 7.339], [8.765, 4.628, 10.389], [1.068, 5.985, 7.592], [3.363, 2.316, 6.68], [5.673, 5.157, 4.062], [5.457, 0.986, 7.806], [8.781, 9.151, 7.892], [1.943, 0.079, 9.385], [8.107, 1.619, 7.222], [9.816, 6.523, 9.196], [8.214, 5.316, 5.814], [9.691, 7.529, 5.508], [6.594, 6.613, 0.695]], "Si": [[8.54, 1.298, 2.173], [4.963, 2.233, 6.993], [2.718, 3.497, 5.668], [0.287, 4.764, 6.851], [2.784, 9.307, 6.661], [5.26, 6.207, 10.978], [3.159, 6.788, 2.293], [10.119, 0.823, 10.755], [8.581, 9.845, 9.338], [10.143, 4.927, 9.472], [7.986, 1.589, 8.797], [1.062, 3.266, 0.174], [9.456, 5.984, 4.967], [5.574, 3.309, 9.626], [3.327, 10.329, 1.291], [3.522, 7.957, 10.743], [1.686, 0.339, 10.934], [8.367, 3.062, 10.769], [5.063, 7.787, 8.107], [7.219, 10.144, 3.818], [4.339, 9.154, 4.018], [2.564, 3.643, 2.735], [3.646, 2.399, 0.383], [1.073, 8.454, 0.855], [9.876, 0.388, 4.522], [4.147, 5.631, 4.23], [9.562, 9.622, 0.38]]}}, "run_times": ["melt and quench on the learned potential PET-MAD-S 1.6, 4 runs (101 to 102 atoms): 6,969 to 6,998 s each on 4 vCPUs (AMD EPYC).", "r²SCAN+rVV10 relaxation in VASP, 6 runs (101 to 102 atoms): 262 to 401 s each on 16 vCPUs (AMD EPYC, Intel Xeon).", "r²SCAN response to a field in VASP, 4 runs (101 to 102 atoms): 748 to 1,937 s each on 16 vCPUs (AMD EPYC, Intel Xeon).", "r²SCAN+rVV10 force constants in VASP, 4 runs (101 to 102 atoms): 444 to 757 s each on 16 vCPUs (AMD EPYC).", "r²SCAN+rVV10 elastic constants in VASP, 6 runs (101 to 102 atoms): 584 to 2,048 s each on 16 vCPUs (AMD EPYC).", "HSE06 levels in VASP, 4 runs (101 to 102 atoms): 127 to 223 s each on 16 vCPUs (AMD EPYC).", "r²SCAN optical spectrum in VASP, 4 runs (101 to 102 atoms): 443 to 686 s each on 16 vCPUs (AMD EPYC).", "melt and quench on the learned potential PET-MAD-S 1.6 (with VASP's single points, to correct its pressure), 2 runs (102 atoms): 3,510 to 3,554 s each on 4 vCPUs (Intel Xeon)."]}